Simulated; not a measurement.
{"material": "amorphous Sc₀.₉Hf₀.₁O₁.₅₅ on Si", "family": "amorphous insulators on silicon, germanium and other cubic channels", "design": {"channel": "Si", "host": "Sc", "guest": "Hf", "share": 0.1, "nitrogen": 0}, "what": "one periodic stack of amorphous Sc₀.₉Hf₀.₁O₁.₅₅ and Si(001), with two interfaces", "formula": "Hf5Sc42O89Si88", "method": "A stack is periodic, with two abrupt interfaces on Si(001), and has no native oxide, interlayer, hydrogen or fixed charge. The insulator has just enough extra anions to take the electrons of the faces' cut bonds. The insulator was melted and quenched between the faces by the learned potential PET-MAD, with every mass set to 25 u, under restraints that keep the channel whole, its back bonds free of anions, the anions apart and the film unpolarised. Then r²SCAN relaxed it for up to about eight steps at one k-point, with the channel's inner planes held, and lined up the two sides by the potentials at their atoms. The insulator's edges are medians over 6 cells of the glass alone, which PET-MAD quenched and r²SCAN relaxed. They are from PBE0 with 1/ε∞ of exact exchange, in one snapshot of PET-MAD's zero-point and 300 K vibrations. The channel's edges are HSE06's at r²SCAN's lattice, with the valence edge raised as spin–orbit coupling raises r²SCAN's. The code is our DFT code, but for the channel's lattice and spin–orbit shift and the glass's ε∞, which are VASP's.", "check_against_measurements": {"summary": "This method failed its check, against internal photoemission from one group on 12 channels and photoemission from seven groups on silicon. Between channels, a change in the insulator's conduction edge over the channel's valence edge was 0.68 eV off (root mean square), where 0.5 was allowed and predicting no change gives 0.70. A change of insulator was 0.69 eV off for electrons, against 0.64, and 0.87 for holes, against 0.92. Without silica, both were about twice as far off as predicting no change. Against internal photoemission, the conduction edges of insulators other than silica lay 0.5 eV too low on silicon, on average, and 0.5 eV too high on germanium. Barriers for holes were 0.7 eV too high on average, and Al₂O₃'s and HfO₂'s on silicon 0.9 to 2.3 eV too high. Nine of the alloy channels weren't compared, SiGe among them. The channel's gap, which the barrier for electrons subtracts, is unchecked, as are the density, the permittivity and the bonds.", "properties": {}}, "caveats": ["The potential feels no long-range field, and it sets where the ions near the interface end up, and so the interface's dipole. Melting eight pairs again in r²SCAN moved their mean barriers by up to 0.7 eV, and the standard errors leave that out.", "A stack has a gap if r²SCAN gives it over 0.3 eV at its one k-point. The others are averaged in, and the mean is unsound if they are the majority.", "By our own rule, a cell is partly crystallised if its cations' strongest Bragg peak is over half a perfect crystal's. Glassy ones have 0.15 to 0.4 of it, and some lie between.", "The hybrid's gaps of these glasses can miss those of real films by about 2 eV either way. Silica's is 9.9 eV against a measured 8.9 (Afanas'ev and Stesmans, 2000)."], "against_photoemission": "This very pair wasn't compared. In the check's Sc₂O₃ on Si, the insulator's conduction edge over the channel's valence edge is 0.33 eV below one group's measured value, and the barrier for holes is 0.51 eV above what follows from that group's gap of the insulator. This design may miss by another amount.", "this_stack": {"electron_barrier_ev": 1.418, "hole_barrier_ev": 3.313, "r2scan_gap_at_one_k_point_ev": 1.31}, "mean_of_all_stacks": {"electron_barrier_ev": 1.532, "hole_barrier_ev": 3.198, "percent_with_a_gap": 100.0}, "partly_crystallised": false, "strongest_bragg_peak_of_the_cations": 0.29, "mean_atom_of_the_channel_faces": {"bonds_to_insulator_anions": 2.0, "bonds_to_insulator_cations": 0.0, "bonds_along_the_face": 0.0, "share_with_under_four_bonds": 0.0}, "largest_force_left_ev_angstrom": 0.049, "quench_ps": 13.8, "structure_from_learned_potential": {"lattice_angstrom": [[10.88, 0.0, 0.0], [0.0, 10.88, 0.0], [0.0, 0.0, 31.774]], "sites_fractional": [["Si", 0.9874, 0.9835, 0.432], ["Si", 0.2797, 0.2733, 0.4219], ["Si", 0.9907, 0.4792, 0.4309], ["Si", 0.2706, 0.7852, 0.4231], ["Si", 0.491, 0.9796, 0.4287], ["Si", 0.7635, 0.2862, 0.4336], ["Si", 0.4839, 0.4921, 0.4273], ["Si", 0.767, 0.7836, 0.4365], ["Si", 0.1271, 0.3782, 0.3841], ["Si", 0.3895, 0.1266, 0.3848], ["Si", 0.1223, 0.8852, 0.3835], ["Si", 0.3749, 0.6312, 0.3848], ["Si", 0.6273, 0.3827, 0.3856], ["Si", 0.8715, 0.1302, 0.392], ["Si", 0.6315, 0.8745, 0.386], ["Si", 0.8771, 0.6324, 0.3927], ["Si", 0.9983, 0.2475, 0.3444], ["Si", 0.2533, 0.0073, 0.3423], ["Si", 0.9991, 0.7495, 0.3442], ["Si", 0.2514, 0.5042, 0.3421], ["Si", 0.5073, 0.2544, 0.342], ["Si", 0.7532, 0.0051, 0.3445], ["Si", 0.5054, 0.751, 0.3426], ["Si", 0.7548, 0.5095, 0.3446], ["Si", 0.125, 0.125, 0.2996], ["Si", 0.375, 0.375, 0.2996], ["Si", 0.125, 0.625, 0.2996], ["Si", 0.375, 0.875, 0.2996], ["Si", 0.625, 0.125, 0.2996], ["Si", 0.875, 0.375, 0.2996], ["Si", 0.625, 0.625, 0.2996], ["Si", 0.875, 0.875, 0.2996], ["Si", 0.0, 0.0, 0.2568], ["Si", 0.25, 0.25, 0.2568], ["Si", 0.0, 0.5, 0.2568], ["Si", 0.25, 0.75, 0.2568], ["Si", 0.5, 0.0, 0.2568], ["Si", 0.75, 0.25, 0.2568], ["Si", 0.5, 0.5, 0.2568], ["Si", 0.75, 0.75, 0.2568], ["Si", 0.125, 0.375, 0.214], ["Si", 0.375, 0.125, 0.214], ["Si", 0.125, 0.875, 0.214], ["Si", 0.375, 0.625, 0.214], ["Si", 0.625, 0.375, 0.214], ["Si", 0.875, 0.125, 0.214], ["Si", 0.625, 0.875, 0.214], ["Si", 0.875, 0.625, 0.214], ["Si", 0.0, 0.25, 0.1712], ["Si", 0.25, 0.0, 0.1712], ["Si", 0.0, 0.75, 0.1712], ["Si", 0.25, 0.5, 0.1712], ["Si", 0.5, 0.25, 0.1712], ["Si", 0.75, 0.0, 0.1712], ["Si", 0.5, 0.75, 0.1712], ["Si", 0.75, 0.5, 0.1712], ["Si", 0.125, 0.125, 0.1284], ["Si", 0.375, 0.375, 0.1284], ["Si", 0.125, 0.625, 0.1284], ["Si", 0.375, 0.875, 0.1284], ["Si", 0.625, 0.125, 0.1284], ["Si", 0.875, 0.375, 0.1284], ["Si", 0.625, 0.625, 0.1284], ["Si", 0.875, 0.875, 0.1284], ["Si", 0.0014, 0.0023, 0.081], ["Si", 0.2459, 0.2524, 0.0871], ["Si", 0.9959, 0.5036, 0.0841], ["Si", 0.247, 0.7541, 0.0833], ["Si", 0.5006, 0.9992, 0.0839], ["Si", 0.7531, 0.2484, 0.0818], ["Si", 0.5025, 0.4981, 0.0871], ["Si", 0.7464, 0.7539, 0.0858], ["Si", 0.1162, 0.3677, 0.0431], ["Si", 0.3759, 0.1359, 0.0448], ["Si", 0.1345, 0.8837, 0.0351], ["Si", 0.3705, 0.6148, 0.0455], ["Si", 0.6317, 0.3872, 0.0415], ["Si", 0.8737, 0.1235, 0.0336], ["Si", 0.6204, 0.868, 0.0392], ["Si", 0.8751, 0.639, 0.0418], ["Si", 0.0246, 0.2372, 0.9907], ["Si", 0.2471, 0.0452, 0.9936], ["Si", 0.9863, 0.7721, 0.9941], ["Si", 0.261, 0.4714, 0.0031], ["Si", 0.48, 0.2844, 0.0035], ["Si", 0.7656, 0.9652, 0.9932], ["Si", 0.5029, 0.7147, 0.9993], ["Si", 0.7328, 0.5374, 0.9978], ["O", 0.0788, 0.393, 0.8106], ["O", 0.6834, 0.1132, 0.8067], ["O", 0.35, 0.5833, 0.7162], ["Sc", 0.0768, 0.9211, 0.698], ["Sc", 0.067, 0.0551, 0.6056], ["O", 0.9754, 0.4763, 0.8759], ["O", 0.8353, 0.4218, 0.7725], ["O", 0.4321, 0.8473, 0.7207], ["O", 0.0031, 0.3108, 0.9464], ["O", 0.1364, 0.7589, 0.7269], ["Sc", 0.0395, 0.2963, 0.8633], ["Sc", 0.4652, 0.6225, 0.5245], ["O", 0.7035, 0.755, 0.4818], ["O", 0.3751, 0.3855, 0.4437], ["Sc", 0.0762, 0.4021, 0.6403], ["Sc", 0.3198, 0.8495, 0.5945], ["Sc", 0.3582, 0.2448, 0.7638], ["O", 0.595, 0.1166, 0.6867], ["Sc", 0.5315, 0.3128, 0.6716], ["O", 0.6262, 0.6347, 0.7474], ["O", 0.9409, 0.9069, 0.8336], ["O", 0.9957, 0.299, 0.6898], ["O", 0.3178, 0.1504, 0.8184], ["O", 0.0509, 0.0173, 0.4772], ["Sc", 0.1563, 0.1285, 0.5193], ["Sc", 0.4681, 0.5386, 0.7604], ["Sc", 0.6481, 0.1785, 0.7487], ["O", 0.2194, 0.3395, 0.8761], ["O", 0.3591, 0.2057, 0.5429], ["O", 0.3732, 0.221, 0.6979], ["Sc", 0.0762, 0.9334, 0.8735], ["Sc", 0.2151, 0.4649, 0.7314], ["Sc", 0.7274, 0.4691, 0.7242], ["O", 0.5873, 0.4977, 0.6467], ["Sc", 0.3326, 0.1454, 0.6026], ["Sc", 0.9863, 0.4978, 0.9366], ["O", 0.1694, 0.236, 0.7528], ["Sc", 0.975, 0.3038, 0.7579], ["O", 0.0696, 0.5488, 0.5665], ["O", 0.8599, 0.6837, 0.6021], ["O", 0.458, 0.8891, 0.8249], ["Hf", 0.0566, 0.7099, 0.6037], ["O", 0.5063, 0.2232, 0.6157], ["O", 0.5617, 0.3583, 0.7389], ["Sc", 0.9778, 0.408, 0.544], ["O", 0.4156, 0.6687, 0.7992], ["O", 0.7704, 0.8816, 0.5492], ["Sc", 0.3057, 0.7448, 0.6892], ["O", 0.0559, 0.5106, 0.4758], ["O", 0.3688, 0.3765, 0.9874], ["O", 0.1401, 0.3155, 0.5332], ["O", 0.8852, 0.3746, 0.4407], ["O", 0.9097, 0.6961, 0.7682], ["O", 0.581, 0.0501, 0.5644], ["O", 0.9973, 0.1037, 0.5507], ["Sc", 0.9678, 0.5399, 0.8047], ["O", 0.8811, 0.873, 0.9783], ["O", 0.2181, 0.3867, 0.6781], ["O", 0.2264, 0.0163, 0.5715], ["Sc", 0.5662, 0.6673, 0.6219], ["Sc", 0.1729, 0.1959, 0.6889], ["O", 0.8182, 0.5031, 0.9583], ["Sc", 0.4149, 0.0298, 0.7033], ["O", 0.7863, 0.0498, 0.6318], ["Sc", 0.6716, 0.4416, 0.5147], ["O", 0.2962, 0.5452, 0.5178], ["O", 0.2384, 0.2203, 0.4676], ["O", 0.017, 0.9747, 0.7578], ["Sc", 0.5986, 0.9081, 0.5234], ["O", 0.3979, 0.7162, 0.6323], ["Sc", 0.7528, 0.4333, 0.619], ["O", 0.1301, 0.6476, 0.817], ["O", 0.1747, 0.2123, 0.6228], ["O", 0.8313, 0.1572, 0.7376], ["O", 0.3296, 0.0382, 0.9506], ["O", 0.6947, 0.3419, 0.5684], ["O", 0.6217, 0.6088, 0.5604], ["O", 0.5555, 0.0098, 0.4729], ["Sc", 0.8581, 0.1755, 0.6754], ["O", 0.1844, 0.9082, 0.819], ["O", 0.4855, 0.4009, 0.5296], ["O", 0.9252, 0.3725, 0.604], ["Sc", 0.1385, 0.0863, 0.7961], ["Sc", 0.5068, 0.0619, 0.8244], ["Hf", 0.2489, 0.6911, 0.9333], ["Sc", 0.5522, 0.2336, 0.554], ["O", 0.302, 0.615, 0.8802], ["O", 0.2152, 0.8339, 0.8965], ["O", 0.6388, 0.8446, 0.634], ["O", 0.1207, 0.1094, 0.8712], ["O", 0.5451, 0.5516, 0.4695], ["O", 0.1766, 0.8267, 0.6437], ["Sc", 0.8504, 0.0293, 0.7924], ["Sc", 0.054, 0.8066, 0.7867], ["O", 0.0751, 0.5883, 0.6518], ["O", 0.3313, 0.4228, 0.784], ["O", 0.1976, 0.7481, 0.563], ["O", 0.2325, 0.022, 0.7088], ["O", 0.4587, 0.8002, 0.545], ["Sc", 0.5177, 0.0637, 0.9396], ["Sc", 0.802, 0.6887, 0.5402], ["O", 0.6944, 0.2853, 0.479], ["O", 0.0181, 0.0711, 0.6665], ["O", 0.5381, 0.2246, 0.9621], ["O", 0.9758, 0.7506, 0.5218], ["Sc", 0.2309, 0.4892, 0.8372], ["Hf", 0.1331, 0.6481, 0.5125], ["Sc", 0.5283, 0.8061, 0.773], ["O", 0.0473, 0.7052, 0.9519], ["O", 0.4731, 0.1163, 0.8829], ["Sc", 0.3083, 0.7734, 0.8386], ["O", 0.48, 0.1007, 0.7613], ["O", 0.4101, 0.9952, 0.6352], ["O", 0.9054, 0.8204, 0.6849], ["Hf", 0.3109, 0.3606, 0.5102], ["O", 0.8354, 0.5133, 0.5222], ["O", 0.1939, 0.525, 0.9603], ["Sc", 0.9373, 0.933, 0.5299], ["Sc", 0.2932, 0.1732, 0.8824], ["Sc", 0.8259, 0.8606, 0.6268], ["O", 0.6163, 0.6261, 0.9828], ["O", 0.2079, 0.7371, 0.4654], ["Sc", 0.7723, 0.7539, 0.7309], ["O", 0.3759, 0.8844, 0.437], ["O", 0.8759, 0.8884, 0.4479], ["O", 0.6843, 0.9978, 0.9525], ["O", 0.4066, 0.7444, 0.9603], ["O", 0.1286, 0.131, 0.98], ["Hf", 0.6019, 0.0317, 0.6279], ["O", 0.9862, 0.8898, 0.5935], ["O", 0.8166, 0.5905, 0.6923], ["Sc", 0.9924, 0.6415, 0.705], ["O", 0.043, 0.5011, 0.7417], ["O", 0.7325, 0.3266, 0.6725], ["O", 0.9748, 0.1763, 0.8093], ["O", 0.699, 0.8871, 0.7637]]}, "structure_after_r2scan": {"lattice_angstrom": [[10.88, 0.0, 0.0], [0.0, 10.88, 0.0], [0.0, 0.0, 31.774]], "sites_fractional": [["Si", 0.9834, 0.9745, 0.4321], ["Si", 0.2759, 0.2648, 0.4219], ["Si", 0.986, 0.4692, 0.4311], ["Si", 0.2695, 0.7774, 0.4243], ["Si", 0.4879, 0.9729, 0.43], ["Si", 0.761, 0.2761, 0.4321], ["Si", 0.4803, 0.4819, 0.4276], ["Si", 0.7638, 0.7762, 0.4367], ["Si", 0.125, 0.373, 0.3845], ["Si", 0.3882, 0.1206, 0.3855], ["Si", 0.1213, 0.8783, 0.3845], ["Si", 0.3739, 0.6255, 0.3857], ["Si", 0.6255, 0.377, 0.3855], ["Si", 0.8708, 0.1231, 0.3919], ["Si", 0.6292, 0.8707, 0.3869], ["Si", 0.8757, 0.6266, 0.3936], ["Si", 0.9961, 0.2444, 0.3441], ["Si", 0.2507, 0.0035, 0.3427], ["Si", 0.997, 0.7461, 0.3442], ["Si", 0.2492, 0.501, 0.3423], ["Si", 0.5041, 0.2505, 0.3419], ["Si", 0.7508, 0.001, 0.3443], ["Si", 0.5029, 0.7481, 0.3429], ["Si", 0.7525, 0.5065, 0.3446], ["Si", 0.125, 0.125, 0.2996], ["Si", 0.375, 0.375, 0.2996], ["Si", 0.125, 0.625, 0.2996], ["Si", 0.375, 0.875, 0.2996], ["Si", 0.625, 0.125, 0.2996], ["Si", 0.875, 0.375, 0.2996], ["Si", 0.625, 0.625, 0.2996], ["Si", 0.875, 0.875, 0.2996], ["Si", 0.0, 0.0, 0.2568], ["Si", 0.25, 0.25, 0.2568], ["Si", 0.0, 0.5, 0.2568], ["Si", 0.25, 0.75, 0.2568], ["Si", 0.5, 0.0, 0.2568], ["Si", 0.75, 0.25, 0.2568], ["Si", 0.5, 0.5, 0.2568], ["Si", 0.75, 0.75, 0.2568], ["Si", 0.125, 0.375, 0.214], ["Si", 0.375, 0.125, 0.214], ["Si", 0.125, 0.875, 0.214], ["Si", 0.375, 0.625, 0.214], ["Si", 0.625, 0.375, 0.214], ["Si", 0.875, 0.125, 0.214], ["Si", 0.625, 0.875, 0.214], ["Si", 0.875, 0.625, 0.214], ["Si", 0.0, 0.25, 0.1712], ["Si", 0.25, 0.0, 0.1712], ["Si", 0.0, 0.75, 0.1712], ["Si", 0.25, 0.5, 0.1712], ["Si", 0.5, 0.25, 0.1712], ["Si", 0.75, 0.0, 0.1712], ["Si", 0.5, 0.75, 0.1712], ["Si", 0.75, 0.5, 0.1712], ["Si", 0.125, 0.125, 0.1284], ["Si", 0.375, 0.375, 0.1284], ["Si", 0.125, 0.625, 0.1284], ["Si", 0.375, 0.875, 0.1284], ["Si", 0.625, 0.125, 0.1284], ["Si", 0.875, 0.375, 0.1284], ["Si", 0.625, 0.625, 0.1284], ["Si", 0.875, 0.875, 0.1284], ["Si", 0.0011, 0.0016, 0.0818], ["Si", 0.2478, 0.2506, 0.0875], ["Si", 0.9961, 0.5032, 0.0846], ["Si", 0.2475, 0.753, 0.0837], ["Si", 0.5014, 0.9984, 0.0842], ["Si", 0.7516, 0.2486, 0.0823], ["Si", 0.5022, 0.4976, 0.0866], ["Si", 0.7471, 0.7523, 0.0856], ["Si", 0.1155, 0.3657, 0.0445], ["Si", 0.3781, 0.1345, 0.0448], ["Si", 0.1352, 0.8832, 0.0362], ["Si", 0.3671, 0.6132, 0.045], ["Si", 0.6314, 0.3855, 0.0408], ["Si", 0.8699, 0.1196, 0.0353], ["Si", 0.6171, 0.8651, 0.0394], ["Si", 0.8769, 0.6371, 0.0415], ["Si", 0.0216, 0.2304, 0.9952], ["Si", 0.2467, 0.0423, 0.9954], ["Si", 0.9875, 0.7739, 0.9952], ["Si", 0.2573, 0.4671, 0.0032], ["Si", 0.4789, 0.283, 0.0029], ["Si", 0.7633, 0.9622, 0.9947], ["Si", 0.501, 0.7118, 0.9993], ["Si", 0.733, 0.537, 0.998], ["O", 0.0708, 0.3663, 0.8099], ["O", 0.6769, 0.0812, 0.8067], ["O", 0.3356, 0.549, 0.718], ["Sc", 0.0643, 0.8897, 0.6977], ["Sc", 0.0623, 0.0302, 0.6054], ["O", 0.9734, 0.4481, 0.8753], ["O", 0.8238, 0.3911, 0.7734], ["O", 0.4129, 0.8179, 0.7206], ["O", 0.9935, 0.3007, 0.9508], ["O", 0.1242, 0.7291, 0.727], ["Sc", 0.0366, 0.2661, 0.8622], ["Sc", 0.4584, 0.6043, 0.5249], ["O", 0.6986, 0.746, 0.4822], ["O", 0.3704, 0.3768, 0.4443], ["Sc", 0.0719, 0.3788, 0.6395], ["Sc", 0.3152, 0.8268, 0.5948], ["Sc", 0.3532, 0.2198, 0.765], ["O", 0.582, 0.0856, 0.6882], ["Sc", 0.5211, 0.2862, 0.6724], ["O", 0.6153, 0.6048, 0.747], ["O", 0.9311, 0.8771, 0.8336], ["O", 0.9865, 0.2732, 0.6892], ["O", 0.3047, 0.1186, 0.8174], ["O", 0.0484, 0.0046, 0.4776], ["Sc", 0.1513, 0.1124, 0.5195], ["Sc", 0.456, 0.5097, 0.7616], ["Sc", 0.6405, 0.1455, 0.7486], ["O", 0.2128, 0.3116, 0.8758], ["O", 0.3482, 0.1874, 0.5443], ["O", 0.3618, 0.1914, 0.6973], ["Sc", 0.0694, 0.9131, 0.8725], ["Sc", 0.2003, 0.4287, 0.7357], ["Sc", 0.7155, 0.4408, 0.7251], ["O", 0.577, 0.4687, 0.6478], ["Sc", 0.3254, 0.1227, 0.6035], ["Sc", 0.9825, 0.4783, 0.9366], ["O", 0.1642, 0.2267, 0.7514], ["Sc", 0.9644, 0.2763, 0.7579], ["O", 0.0634, 0.5309, 0.5667], ["O", 0.8534, 0.6615, 0.6013], ["O", 0.4516, 0.8612, 0.8243], ["Hf", 0.0483, 0.6879, 0.6041], ["O", 0.499, 0.1975, 0.6168], ["O", 0.5504, 0.3264, 0.7399], ["Sc", 0.9714, 0.3923, 0.5435], ["O", 0.404, 0.6422, 0.7991], ["O", 0.7633, 0.8615, 0.5519], ["Sc", 0.2921, 0.7076, 0.6893], ["O", 0.0498, 0.4965, 0.477], ["O", 0.3675, 0.3758, 0.9872], ["O", 0.1322, 0.2974, 0.5341], ["O", 0.8809, 0.3654, 0.4419], ["O", 0.8959, 0.666, 0.7679], ["O", 0.5686, 0.025, 0.5662], ["O", 0.9923, 0.0814, 0.5513], ["Sc", 0.9561, 0.5101, 0.806], ["O", 0.879, 0.8711, 0.9799], ["O", 0.2072, 0.363, 0.6796], ["O", 0.2217, 0.9942, 0.5725], ["Sc", 0.5575, 0.6398, 0.6228], ["Sc", 0.1638, 0.1745, 0.6892], ["O", 0.8156, 0.5012, 0.9576], ["Sc", 0.4013, 0.0014, 0.705], ["O", 0.7752, 0.0247, 0.633], ["Sc", 0.6624, 0.4175, 0.5142], ["O", 0.2896, 0.5276, 0.5198], ["O", 0.2342, 0.2094, 0.4677], ["O", 0.9978, 0.938, 0.7561], ["Sc", 0.5919, 0.889, 0.5231], ["O", 0.3885, 0.6881, 0.6324], ["Sc", 0.7438, 0.4035, 0.6195], ["O", 0.1153, 0.6184, 0.8168], ["O", 0.1671, 0.1904, 0.6234], ["O", 0.825, 0.1306, 0.7376], ["O", 0.3244, 0.0341, 0.9509], ["O", 0.6847, 0.3164, 0.5687], ["O", 0.6126, 0.5879, 0.5618], ["O", 0.5491, 0.0013, 0.4755], ["Sc", 0.8518, 0.1489, 0.6756], ["O", 0.1736, 0.8826, 0.8165], ["O", 0.4788, 0.378, 0.5299], ["O", 0.9178, 0.3532, 0.6041], ["Sc", 0.1407, 0.0467, 0.7838], ["Sc", 0.4987, 0.0339, 0.825], ["Hf", 0.2454, 0.6847, 0.9343], ["Sc", 0.5422, 0.2089, 0.5542], ["O", 0.2887, 0.5981, 0.8812], ["O", 0.2161, 0.8223, 0.8944], ["O", 0.6294, 0.8176, 0.6352], ["O", 0.1064, 0.0871, 0.8792], ["O", 0.5408, 0.5361, 0.4712], ["O", 0.1694, 0.8066, 0.6455], ["Sc", 0.8483, 0.002, 0.7934], ["Sc", 0.0401, 0.7741, 0.7873], ["O", 0.0705, 0.5654, 0.6521], ["O", 0.3261, 0.3946, 0.7879], ["O", 0.1897, 0.7299, 0.5642], ["O", 0.215, 0.0047, 0.7214], ["O", 0.4516, 0.7809, 0.5457], ["Sc", 0.5149, 0.058, 0.9408], ["Sc", 0.7938, 0.668, 0.5396], ["O", 0.691, 0.2679, 0.4775], ["O", 0.0153, 0.0451, 0.6672], ["O", 0.534, 0.2215, 0.961], ["O", 0.9684, 0.7317, 0.5219], ["Sc", 0.2214, 0.4662, 0.8398], ["Hf", 0.1291, 0.6336, 0.5122], ["Sc", 0.517, 0.777, 0.7716], ["O", 0.053, 0.7135, 0.9528], ["O", 0.4652, 0.0942, 0.8824], ["Sc", 0.3014, 0.7523, 0.8385], ["O", 0.4711, 0.0719, 0.7618], ["O", 0.3976, 0.9706, 0.6376], ["O", 0.8985, 0.7904, 0.683], ["Hf", 0.3037, 0.3438, 0.5107], ["O", 0.825, 0.4925, 0.5233], ["O", 0.1852, 0.5179, 0.9605], ["Sc", 0.9291, 0.9136, 0.5287], ["Sc", 0.2825, 0.1429, 0.8834], ["Sc", 0.8157, 0.8369, 0.6244], ["O", 0.616, 0.625, 0.983], ["O", 0.2076, 0.7261, 0.467], ["Sc", 0.7618, 0.7251, 0.7293], ["O", 0.3743, 0.8763, 0.4395], ["O", 0.8709, 0.8818, 0.4504], ["O", 0.6831, 0.9965, 0.9537], ["O", 0.4056, 0.7404, 0.9596], ["O", 0.1285, 0.1292, 0.9834], ["Hf", 0.5911, 0.0042, 0.6293], ["O", 0.9795, 0.8681, 0.5933], ["O", 0.8054, 0.5593, 0.6918], ["Sc", 0.9816, 0.6114, 0.7049], ["O", 0.0286, 0.4717, 0.7418], ["O", 0.7221, 0.2963, 0.6731], ["O", 0.98, 0.1403, 0.8065], ["O", 0.6836, 0.8574, 0.7603]]}, "definitions": "The barrier for holes is the channel's valence edge less the insulator's, and that for electrons is the insulator's conduction edge less the channel's. By our own rule, the glass's valence edge passes over one filled level for every 20 anions, which in oxides usually puts it 0.2 to 0.7 eV under the highest, and with nitrogen can put it further. Its conduction edge passes over up to as many empty levels that are spread over fewer than ten atoms.", "run_times": ["r²SCAN and HSE06 on the channel's crystal in our DFT code (8 atoms): 26 s on 16 vCPUs (Intel Xeon).", "melt, quench and vibrations of the glass with PET-MAD, 6 runs (102 atoms): 848 to 882 s each on 4 vCPUs (Intel Xeon).", "r²SCAN relaxation of the glass in our DFT code, 6 runs (102 atoms): 96 to 300 s each on 16 vCPUs (AMD EPYC, Intel Xeon).", "levels of the glass in our DFT code, once with HSE06 and twice with dielectric-dependent PBE0, 6 runs (102 atoms): 408 to 604 s each on 16 vCPUs (AMD EPYC, Intel Xeon).", "melt and quench of the insulator on the channel with PET-MAD, 10 runs (224 atoms): 501 to 1,150 s each on 16 vCPUs (AMD EPYC, Intel Xeon).", "r²SCAN relaxation of the stack in our DFT code, 10 runs (224 atoms): 119 to 291 s each on 16 vCPUs (AMD EPYC, Intel Xeon)."]}